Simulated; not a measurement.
{"property": "binding energies and charge levels of a defect pair", "host": "fluorite CaF₂", "formula": "CaF2", "space_group": "Fm-3m", "defect": "an interstitial F next to an interstitial H", "symbol": "F_i–H_i", "method": "The defects' values and the gaps are calculated by DFT, and not measured. The main ones are the hybrid HSE06's, with PBE0's and r²SCAN's beside them where those were obtained. The program is the DFT code (and for some runs version 0.2.0), a plane-wave PAW code, at 420 eV, with one mean-value k-point in each supercell. In every functional the cell is held at r²SCAN's lattice, and the host's sites and the distances between them are r²SCAN's. At each charge r²SCAN relaxed many starts in the small cell (sites, bonds made or broken, spins and random moves), and the best of those in the main cell. HSE06 then relaxed the best few at the charges that might be stable, with further starts where a carrier might settle on one atom. PBE0, whose gap is wider, relaxed HSE06's lowest states again. Charged cells have Kumagai and Oba's correction (Phys. Rev. B 89, 195205), by our own code, with the static permittivity. Band edges are the perfect crystal's in the same functional, a hybrid's from a coarse mesh plus r²SCAN's change to a fine one, and they aren't shifted to the measured gap. As a check of the size, r²SCAN's lowest structures were relaxed again in the large cell. There is no spin–orbit coupling, dispersion term or vibrational energy. Each run's spin is collinear and fixed. Open shells with no net spin were tried only on dangling bonds in a covalent crystal, or where some moments had turned over by themselves. Holes on separate anions were mostly tried only with parallel spins, so their net spin is undecided.", "known_error": "Against 60 measured levels of pairs, most of them in Si and none a deep one in an oxide, this method's HSE06 missed by 0.09 eV on average and by at most 0.42, so close levels or spins may be in the wrong order, and 14 of the 60 came out metastable or at or beyond a band's edge. Against 18 measured binding energies HSE06 missed by 0.21 eV on average and by at most 0.74, nearly always binding too strongly. Other functionals' values weren't checked against measurements. Levels in wide-gap oxides and nitrides are probably less sure, since they move with the share of exact exchange. The large cell moved about 95% of r²SCAN's levels and bindings by 0.09 eV or less, though it tends to move a layered host's further. Searching 61 defects again, with three times the random moves, found a lower state in HSE06 for 5 of them, by 0.2 to 0.5 eV, and at 7 of 183 stable charges.", "definitions": "The two parts are nearest neighbours of their kinds of site, and an interstitial lies beside its partner or on an atom beside it. A binding energy is the separate parts' energy less the pair's, so it's positive where they attract. At a fixed charge the parts share it in the cheapest way that their counted states allow, which may leave a hole (h⁺) or an electron (e⁻) to the crystal. At a given Fermi level each has its own stable charge, and electrons come and go at that level. A neutral defect is the lowest of its neutral state and its charged ones with their carriers given to the crystal, at the band's edge or self-trapped. Each charge has the lowest sites, shape and spin that were found for it, so a level may join states on unlike sites. Levels are thermodynamic. Stable charges, structures and unlabelled values are HSE06's. A level at or just beyond an edge is of a localised state, and may lie inside the real gap, above all where HSE06's is too narrow. Another functional's values are for the same charges, from its own valence band, and may lie outside its own gap. They're left out where no such state was obtained in it, or its lowest isn't counted. A state isn't counted if a carrier has over 30% of its weight spread on the far half of the atoms, so shallow, hydrogen-like levels are missing, and such a donor or acceptor shows as charged across the gap. Nor is one in which the host breaks down at an extreme charge, by joining its anions with more holes than the parts bring or by further atoms leaving their sites, though most that have a milder charge's shape do count, as do most pairs with v_O at +2. Such states weren't searched in full. A state's energy is its cell's less the perfect cell's, with its electrons exchanged at the valence band's top and no reservoir for its atoms. Its nearest atoms are in Å from its middle. An atom's moment is the spin in its share of the cell, which can be a neighbour's dangling bond's. A small v is a vacancy.", "notes_with_values_in_HSE06_unless_they_name_another_method": ["Some of these results are doubtful; see the notes after them."], "band_gap_eV": {"HSE06": 9.45, "PBE0": 10.22, "r2SCAN": 8.03}, "binding_energies": {"at_fixed_charge": [{"reaction": "F_i(0) + H_i(+1) → F_i–H_i(+1)", "binding_eV": {"HSE06": 0.2, "PBE0": 0.2, "r2SCAN": 0.18, "r2SCAN_in_the_large_cell": 0.19}}, {"reaction": "F_i(-1) + H_i(+1) → F_i–H_i(0)", "binding_eV": {"HSE06": 1.48, "PBE0": 1.48, "r2SCAN": 1.48, "r2SCAN_in_the_large_cell": 1.51}}, {"reaction": "F_i(-1) + H_i(-1) → F_i–H_i(-2)", "binding_eV": {"HSE06": -0.35, "PBE0": -0.35, "r2SCAN": -0.36, "r2SCAN_in_the_large_cell": -0.38}}], "by_fermi_level_in_HSE06": [{"fermi_level": "the host's own trapped hole's", "reaction": "F_i(+1) + H_i(+1) + e⁻ → F_i–H_i(+1)", "binding_eV": {"HSE06": -0.17}}, {"fermi_level": "mid-gap", "reaction": "F_i(-1) + H_i(+1) → F_i–H_i(0)", "binding_eV": {"HSE06": 1.48}}, {"fermi_level": "the conduction band's bottom", "reaction": "F_i(-1) + H_i(-1) → F_i–H_i(-2)", "binding_eV": {"HSE06": -0.35}}], "between_neutral_defects_in_HSE06": {"binding_eV": {"HSE06": 5.9}, "with_their_carriers_in_the_crystal": []}}, "stable_charges_in_HSE06": [1, 0, -2], "charge_transition_levels": [{"transition": "(+1/0)", "above_valence_band_eV": {"HSE06": 0.69, "PBE0": 1.08, "r2SCAN": -0.29, "r2SCAN_in_the_large_cell": -0.29}, "below_conduction_band_in_HSE06_eV": 8.76}, {"transition": "(0/-2)", "above_valence_band_eV": {"HSE06": 6.95, "PBE0": 7.35, "r2SCAN": 5.78, "r2SCAN_in_the_large_cell": 5.8}, "below_conduction_band_in_HSE06_eV": 2.5}], "levels_of_metastable_charges_between": [{"transition": "(0/-1)", "above_valence_band_eV": {"HSE06": 7.86, "r2SCAN": 6.53}, "below_conduction_band_in_HSE06_eV": 1.59}, {"transition": "(-1/-2)", "above_valence_band_eV": {"HSE06": 6.05, "r2SCAN": 5.03}, "below_conduction_band_in_HSE06_eV": 3.4}], "parts_alone": {"F_i": {"stable_charges_in_HSE06": [1, 0, -1], "charge_transition_levels": [{"transition": "(+1/0)", "above_valence_band_eV": {"HSE06": 0.77, "PBE0": 1.16, "r2SCAN": -0.15, "r2SCAN_in_the_large_cell": -0.15}, "below_conduction_band_in_HSE06_eV": 8.68}, {"transition": "(0/-1)", "above_valence_band_eV": {"HSE06": 1.97, "PBE0": 2.36, "r2SCAN": 1.01, "r2SCAN_in_the_large_cell": 1.02}, "below_conduction_band_in_HSE06_eV": 7.48}]}, "H_i": {"stable_charges_in_HSE06": [1, -1], "charge_transition_levels": [{"transition": "(+1/-1)", "above_valence_band_eV": {"HSE06": 6.04, "PBE0": 6.43, "r2SCAN": 4.86, "r2SCAN_in_the_large_cell": 4.86}, "below_conduction_band_in_HSE06_eV": 3.41}], "levels_of_metastable_charges_between": [{"transition": "(+1/0)", "above_valence_band_eV": {"HSE06": 6.39, "PBE0": 6.77, "r2SCAN": 5.06, "r2SCAN_in_the_large_cell": 5.04}, "below_conduction_band_in_HSE06_eV": 3.06}, {"transition": "(0/-1)", "above_valence_band_eV": {"HSE06": 5.69, "PBE0": 6.09, "r2SCAN": 4.66, "r2SCAN_in_the_large_cell": 4.68}, "below_conduction_band_in_HSE06_eV": 3.76}]}}, "states": [{"method": "HSE06", "charge": 1, "stable_for_fermi_levels_eV": [0.0, 0.69], "net_spin_μB": 1, "structure": "One F lies between the sites, with 1 F at 1.90 Å and 3 Ca at 2.46 to 2.73 Å. One H lies between the sites, with 2 F at 1.08 to 1.15 Å. Those two atoms are 3.34 Å apart. Its largest moments, in μB, are 0.62 on F and 0.36 on F.", "energy_eV": {"HSE06": -823.736}, "of_which_Kumagai_Oba_correction_eV": 0.299, "nearest_atoms": ["F 1.41 -0.50 -0.74", "H -1.41 0.50 0.74", "F -2.48 0.47 0.66", "F -0.26 0.52 0.80", "F 0.40 0.50 -2.00", "Ca -0.96 -1.13 -0.84", "Ca -0.93 2.14 2.32", "F 3.18 0.61 -2.07", "F 3.02 0.61 0.80", "F 0.35 -2.25 0.72", "Ca 1.85 1.97 -0.66", "F 0.36 -2.33 -2.15", "F 3.13 -2.18 -2.02", "Ca 1.81 -0.87 -3.41", "F 3.08 -2.15 0.71", "F -2.32 0.59 3.36", "F -2.30 3.17 0.75", "F -2.35 -2.19 0.66", "F -2.26 0.46 -1.99", "Ca 1.75 -0.85 2.11", "Ca 4.45 -0.79 -0.65", "Ca -3.77 -0.89 2.11", "Ca 1.75 -3.57 -0.67", "Ca -3.75 1.93 -0.71", "F 0.42 0.61 3.40", "F 0.44 3.18 0.77"], "next_state_found": {"method": "HSE06", "higher_by_eV": {"HSE06": 0.16}, "net_spin_μB": 1, "structure": "One F lies between the sites, with 1 H at 1.01 Å, 8 F at 2.24 to 2.78 Å and 3 Ca at 2.56 to 2.68 Å. One H lies between the sites, with 2 F at 1.01 to 1.24 Å. Those two atoms are 1.01 Å apart. Its largest moments, in μB, are 0.49 on F and 0.48 on F."}}, {"method": "HSE06", "charge": 0, "stable_for_fermi_levels_eV": [0.69, 6.95], "net_spin_μB": 0, "structure": "One F lies between the sites, with 1 H at 0.98 Å, 8 F at 2.31 to 2.48 Å and 3 Ca at 2.64 to 2.65 Å. One H lies between the sites, with 1 F at 0.98 Å. Those two atoms are 0.98 Å apart.", "energy_eV": {"HSE06": -823.048}, "of_which_Kumagai_Oba_correction_eV": 0, "nearest_atoms": ["F -0.28 -0.28 -0.28", "H 0.28 0.28 0.28", "F 1.05 1.05 1.05", "F -1.64 1.18 1.18", "F 1.18 -1.64 1.18", "F 1.18 1.18 -1.64", "F -1.68 -1.67 -1.67", "Ca 2.57 -0.33 -0.33", "Ca -0.33 2.57 -0.33", "Ca -0.33 -0.33 2.57", "F -1.68 -1.68 1.21", "F -1.68 1.21 -1.68", "F 1.21 -1.68 -1.68", "Ca -2.93 -0.25 -0.25", "Ca -0.25 -0.25 -2.93", "Ca -0.25 -2.93 -0.25"], "next_state_found": {"method": "HSE06", "higher_by_eV": {"HSE06": 0.8}, "net_spin_μB": 0, "structure": "One F lies between the sites, with 4 Ca at 2.32 to 2.98 Å and 8 F at 2.40 to 2.91 Å. One H lies between the sites, with 2 F at 1.06 to 1.15 Å. Those two atoms are 3.43 Å apart."}}, {"method": "HSE06", "charge": -1, "stable_for_fermi_levels_eV": null, "net_spin_μB": 1, "structure": "One F lies between the sites, with 8 F at 2.50 to 2.51 Å and 4 Ca at 2.56 to 2.59 Å. One H lies between the sites, with 8 F at 2.36 to 2.40 Å and 4 Ca at 2.71 to 2.72 Å. Those two atoms are 5.41 Å apart. Its largest moments, in μB, are 0.82 on H.", "energy_eV": {"HSE06": -815.185}, "of_which_Kumagai_Oba_correction_eV": 0.134}, {"method": "HSE06", "charge": -2, "stable_for_fermi_levels_eV": [6.95, 9.45], "net_spin_μB": 0, "structure": "One F lies between the sites, with 8 F at 2.48 to 2.54 Å and 4 Ca at 2.53 to 2.59 Å. One H lies between the sites, with 8 F at 2.46 to 2.54 Å and 4 Ca at 2.50 to 2.59 Å. Those two atoms are 5.60 Å apart.", "energy_eV": {"HSE06": -809.138}, "of_which_Kumagai_Oba_correction_eV": 0.587, "nearest_atoms": ["F -0.02 0.01 2.80", "H 0.02 -0.01 -2.80", "F 1.46 -1.45 -4.18", "F 1.44 1.46 -4.17", "F -1.46 -1.45 -4.16", "F -1.46 1.45 -4.15", "F -1.47 1.46 4.20", "F -1.45 -1.47 4.19", "F 1.46 1.46 4.18", "F 1.46 -1.45 4.17", "Ca -0.01 0.00 -5.30", "F 1.43 -1.43 -1.28", "F -1.44 1.44 1.29", "F 1.42 1.44 -1.29", "Ca 0.01 0.00 5.32", "F -1.43 -1.45 1.29", "F -1.44 -1.43 -1.28", "F 1.44 1.44 1.30", "Ca 2.55 0.00 -2.72", "F -1.44 1.43 -1.29", "F 1.44 -1.44 1.30", "Ca -2.56 0.00 2.73", "Ca -0.01 -2.56 -2.72", "Ca 0.00 2.56 2.73", "Ca 0.00 -2.58 2.73", "Ca -0.01 2.58 -2.72"], "next_state_found": {"method": "HSE06", "higher_by_eV": {"HSE06": 0.05}, "net_spin_μB": 0, "structure": "One H lies between the sites, with 8 F at 2.49 to 2.51 Å and 4 Ca at 2.54 to 2.59 Å. One F lies between the sites, with 8 F at 2.50 to 2.52 Å and 4 Ca at 2.55 to 2.59 Å. Those two atoms are 3.86 Å apart."}}, {"method": "HSE06", "charge": -3, "stable_for_fermi_levels_eV": null, "net_spin_μB": 1, "structure": "One F lies between the sites, with 3 Ca at 2.28 Å, 7 F at 2.48 to 2.86 Å and 1 H at 2.74 Å. One F lies between the sites, with 3 Ca at 2.27 to 2.29 Å, 7 F at 2.48 to 2.86 Å and 1 H at 2.75 Å. One H lies between the sites, with 3 Ca at 2.21 Å and 3 F at 2.45 to 2.48 Å. A 4-fold site of F is empty, 1.76 Å from the F, 1.77 Å from the F and 1.60 Å from the H. Its largest moments, in μB, are 0.17 on Ca, 0.17 on Ca and 0.17 on Ca.", "energy_eV": {"HSE06": -798.924}, "of_which_Kumagai_Oba_correction_eV": 1.809}, {"method": "HSE06", "charge": -4, "stable_for_fermi_levels_eV": null, "net_spin_μB": 0, "structure": "One F lies between the sites, with 8 F at 2.50 to 2.52 Å and 4 Ca at 2.52 to 2.61 Å. One F lies between the sites, with 8 F at 2.50 to 2.52 Å and 4 Ca at 2.51 to 2.62 Å. One H lies between the sites, with 5 Ca at 2.34 to 2.78 Å and 7 F at 2.46 to 2.67 Å. A 4-fold site of F is empty, 5.95 Å from the F, 5.89 Å from the F and 2.12 Å from the H.", "energy_eV": {"HSE06": -788.92}, "of_which_Kumagai_Oba_correction_eV": 2.717}], "search": {"charges_tried": [-4, -3, -2, -1, 0, 1, 2], "r2SCAN_relaxations_in_the_small_cell": 417, "r2SCAN_relaxations_in_the_main_cell": 54, "HSE06_relaxations": 29}, "host_crystal": {"lattice": "relaxed in r²SCAN", "primitive_cell_Å": ["2.7193 -2.7193 0.0000", "-2.7193 0.0000 -2.7193", "2.7193 2.7193 0.0000"], "atoms_Å": ["Ca 0.0000 0.0000 0.0000", "F 1.3596 -1.3596 -1.3596", "F 1.3596 1.3596 -1.3596"], "static_permittivity_in_r2SCAN_xx_yy_zz": [7.2, 7.2, 7.2], "supercells": {"small": {"atoms": 72, "nearest_image_Å": 10.2}, "main": {"atoms": 120, "nearest_image_Å": 12.8, "matrix": [[-4, -3, -1], [-2, 2, 1], [-2, -3, -4]], "k_point": [0.23, -0.23, 0.25]}, "large": {"atoms": 240, "nearest_image_Å": 16.3}}}, "notes_on_the_results": {"notes_with_values_in_HSE06_unless_they_name_another_method": ["F_i(+1) has another spin within 0.1 eV, so its spin is undecided.", "F_i(+1) has more of the host's atoms off their sites than at -1, so its further carriers may be held by the rearranged host as much as by the defect.", "In HSE06 the host traps a hole by itself, 0.40 eV from the band's edge, so a further one that a defect holds no more than 0.05 eV deeper isn't counted."]}, "run_times": ["search of many r²SCAN relaxations, four at a time, in the small cell, 11 runs (73 to 74 atoms): 754 to 1,509 s each on 16 vCPUs (AMD EPYC).", "r²SCAN relaxation, in the main cell, 55 runs: 36 to 246 s each on 8 vCPUs (AMD EPYC, Intel Xeon).", "HSE06 band edges, in the primitive cell (3 atoms): 7 s on 32 vCPUs (AMD EPYC).", "r²SCAN band edges, in the primitive cell, 2 runs (3 atoms): 5 to 17 s each on 32 vCPUs (AMD EPYC).", "HSE06 relaxation, in the main cell, 30 runs: 5 to 26 s each on one H100.", "r²SCAN relaxation, in the large cell, 5 runs: 4 to 11 s each on one H100.", "PBE0 relaxation, in the main cell, 5 runs: 5 to 8 s each on one H100.", "PBE0 band edges, in the primitive cell (3 atoms): 6 s on 32 vCPUs (AMD EPYC)."]}